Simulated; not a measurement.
{"film": "amorphous SiOCN with 11% H", "gas": "Xe", "method": "Plane-wave PAW DFT in VASP 6.6.1, at Γ, in fixed periodic cells with one neutral molecule or atom of the gas. The learned potential PET-MAD-S 1.6, with D3, proposed the sites and paths, and chose the optimiser's steps. Any structure here was then relaxed on r²SCAN+rVV10's own forces, with a cutoff of 400 eV and VASP's standard PAW datasets for most non-metals. Those settings also gave the vibrations, and leave multiple bonds such as N₂'s about 1% too long. Energies are single points at those structures, with more accurate datasets and a cutoff of 600 eV, in r²SCAN+rVV10, rev-vdW-DF2, PBE0-D3(BJ) and r²SCAN. The last lacks long-range dispersion, and any of them may prefer another site or path than the first's. Spin is assumed to be absent. Energies have no zero-point or thermal term, unless they say so.", "cells": "The film is modelled by 5 periodic cells, with no surface, which were chosen from 12 for a low energy and a wide gap. Each was built from chosen groups, with no dangling bond, by Wooten, Winer and Weaire's bond switching on our own rough springs, at a chosen 2.25 g/cm³, so its chemistry is assumed, and a deposited film has more defects. The learned potential PET-MAD-S 1.6 then relaxed each, with or without a brief anneal, and kept whichever of 40 or more local disturbances lowered it, and r²SCAN+rVV10 relaxed it to zero stress. This case tried 5 of them, with their atoms relaxed again in VASP.", "check_against_measurements": "This case has no verdict of its own. r²SCAN+rVV10's medians, with zero-point energy, were compared with measurements by marks that were set beforehand. For He, Ne, H₂, O₂, Ar and N₂ in plain, melt-quenched amorphous SiO₂ they're 0.07 eV from silica glass's heats of solution on average, and five bind too strongly. That passes the mark of 0.1 eV, but is 64% of their mean size, so it shows little more than that they're small. SiO₂ of ordinary density that was built by bond switching does the same.", "known_errors": "These are in r²SCAN+rVV10, with percentages of the values' mean size. A case's cells scatter by 0.12 eV (33%) on average, as a standard deviation, so a median of five is itself rough. In cells of 22 films, nearly all of light elements, eight k-points, relaxing at the final settings, or single points in a second code (our DFT code) each moved the value by at most 0.006 eV (under 2%) on average, as did eight copies of the cell with one molecule, in the learned potential. A harder search from another seed found a site more than 0.05 eV lower in 1 of 30 cells, by 0.38 eV (57% of that one).", "film_alone": {"atoms_in_a_cell": {"Si": 40, "O": 40, "N": 18, "C": 10, "H": 14}, "density_g_per_cm3": 2.34, "median_gap_at_Γ_eV": {"r²SCAN+rVV10": 4.68, "rev-vdW-DF2": 4.05, "PBE0-D3(BJ)": 6.46, "r²SCAN": 4.78}}, "definitions": "A cell's energy of solution is that of moving one molecule or atom from the vacuum to the lowest site found in that cell, and is negative where it binds. The gas has to stay whole, with no new covalent bond, though it may bind to a metal's ion, and H₂O, NH₃, HF and H₂ to any cation. The potential relaxed it from dozens of starts in each cell, and r²SCAN+rVV10 from the lowest few of those. A real film also has rare sites that cells so small lack, which could hold the first of a gas more tightly. The gas's vibrations are harmonic, with the film held. One whose force constant is negative or under 0.05 eV/Å² is listed as soft, and is raised to that wherever it's used. The film's strain energy is that of its atoms as they stand, with the gas taken away, minus the relaxed film's. Two of the film's atoms count as bonded up to 0.33 Å beyond their covalent radii's sum, but not a metal to a metal, Si or Ge, nor two cations that only share an edge. A bond is listed as broken or made only if their distance also changes by more than 0.5 Å.", "cells_with_a_value": 5, "median_energy_of_solution_eV": {"r²SCAN+rVV10": -0.4, "rev-vdW-DF2": -0.38, "PBE0-D3(BJ)": -0.45, "r²SCAN": -0.03}, "methods_with_dispersion_agree": {"on_the_sign": true, "spread_eV": 0.07, "as_a_percent_of_r²SCAN+rVV10's": 18}, "r²SCAN+rVV10's_median_with_the_gas's_zero-point_energy_eV": -0.4, "by_cell": {"cell 1": {"energy_above_the_free_gas_eV": {"r²SCAN+rVV10": -0.2, "rev-vdW-DF2": -0.14, "PBE0-D3(BJ)": -0.26, "r²SCAN": 0.18}, "r²SCAN+rVV10": {"zero-point_energy_above_the_free_gas's_eV": 0.01, "gas's_wavenumbers_per_cm": [40, 60, 80], "nearest_contacts_Å": "Xe···H 2.84, Xe···H 3.02, Xe···O 3.23, Xe···O 3.27, Xe···O 3.40, Xe···O 3.42", "gas's_Bader_charge": 0.04, "from_its_centre_to_the_untouched_film's_nearest_atom_Å": 2.82, "film's_largest_move_Å": "H 0.10", "film's_strain_energy_eV": 0.03, "film's_bonds_changed": "none", "film's_atoms_within_4_Å_of_that_centre": "H -0.57 2.66 0.79; H -2.76 0.81 -0.93; O 1.69 2.31 -1.48; O -0.82 -2.99 1.04; O 3.33 0.47 -0.51; O -1.69 -2.64 -1.37; N -1.43 2.95 1.24; O -2.27 -0.58 -2.70; Si -0.15 -2.73 2.46; N 1.54 -2.31 2.44; O -1.00 -1.53 3.21; O 2.98 -2.20 0.11; O 0.01 -1.51 -3.55; C -3.46 1.66 -0.93; Si 3.26 2.00 -1.07"}}, "cell 2": {"energy_above_the_free_gas_eV": {"r²SCAN+rVV10": -0.36, "rev-vdW-DF2": -0.34, "PBE0-D3(BJ)": -0.43, "r²SCAN": 0.0}, "r²SCAN+rVV10": {"zero-point_energy_above_the_free_gas's_eV": 0.01, "gas's_wavenumbers_per_cm": [20, 40, 60], "nearest_contacts_Å": "Xe···H 2.87, Xe···H 3.06, Xe···H 3.23, Xe···O 3.40, Xe···O 3.43, Xe···N 3.78", "gas's_Bader_charge": 0.03, "from_its_centre_to_the_untouched_film's_nearest_atom_Å": 2.84, "film's_largest_move_Å": "H 0.15", "film's_strain_energy_eV": 0.01, "film's_bonds_changed": "none", "film's_atoms_within_4_Å_of_that_centre": "H -1.82 -1.02 -1.97; H 1.51 2.64 0.31; H 1.39 -2.81 -0.74; O -3.18 1.20 0.13; O 3.03 -1.45 0.68; N -0.14 -0.89 3.67; C 1.67 3.28 1.18; O 3.37 1.02 1.60; O -1.82 3.38 -0.70; C -2.68 -1.06 -2.65; N 2.24 -2.97 -1.29; O 1.52 1.48 3.39"}}, "cell 3": {"energy_above_the_free_gas_eV": {"r²SCAN+rVV10": -0.4, "rev-vdW-DF2": -0.38, "PBE0-D3(BJ)": -0.45, "r²SCAN": -0.03}, "r²SCAN+rVV10": {"zero-point_energy_above_the_free_gas's_eV": 0.01, "gas's_wavenumbers_per_cm": [30, 50, 50], "nearest_contacts_Å": "Xe···H 2.91, Xe···H 3.23, Xe···O 3.44, Xe···O 3.46, Xe···O 3.52, Xe···O 3.64", "gas's_Bader_charge": 0.04, "from_its_centre_to_the_untouched_film's_nearest_atom_Å": 2.91, "film's_largest_move_Å": "O 0.02", "film's_strain_energy_eV": 0.0, "film's_bonds_changed": "none", "film's_atoms_within_4_Å_of_that_centre": "H -0.73 0.51 2.77; H -0.27 3.19 0.39; O -3.43 0.10 -0.09; O 3.45 0.22 0.10; O -0.16 -0.19 -3.51; O 0.14 -2.39 2.74; O -0.02 2.44 -2.75; O 1.90 -3.01 0.92; O 2.89 -1.91 -1.26; N -0.83 0.05 3.67"}}, "cell 4": {"energy_above_the_free_gas_eV": {"r²SCAN+rVV10": -0.4, "rev-vdW-DF2": -0.39, "PBE0-D3(BJ)": -0.46, "r²SCAN": -0.1}, "r²SCAN+rVV10": {"zero-point_energy_above_the_free_gas's_eV": 0.01, "gas's_wavenumbers_per_cm": [10, 30, 40], "nearest_contacts_Å": "Xe···H 2.97, Xe···H 3.07, Xe···H 3.19, Xe···O 3.53, Xe···H 3.88, Xe···N 3.95", "gas's_Bader_charge": 0.02, "from_its_centre_to_the_untouched_film's_nearest_atom_Å": 2.95, "film's_largest_move_Å": "H 0.97", "film's_strain_energy_eV": 0.0, "film's_bonds_changed": "none", "film's_atoms_within_4_Å_of_that_centre": "H -2.28 0.68 1.77; H 0.64 -1.64 -2.51; H 0.49 1.90 2.52; O 1.78 3.01 -0.44; H 0.50 -1.45 3.56; N 0.79 1.70 3.47; O 3.32 -0.45 -2.13; C 0.96 -1.51 -3.55; N -3.13 0.89 2.30"}}, "cell 5": {"energy_above_the_free_gas_eV": {"r²SCAN+rVV10": -0.45, "rev-vdW-DF2": -0.46, "PBE0-D3(BJ)": -0.51, "r²SCAN": -0.11}, "r²SCAN+rVV10": {"zero-point_energy_above_the_free_gas's_eV": 0.01, "gas's_wavenumbers_per_cm": [20, 30, 40], "nearest_contacts_Å": "Xe···H 3.20, Xe···H 3.46, Xe···O 3.59, Xe···O 3.76, Xe···O 3.78, Xe···O 3.84", "gas's_Bader_charge": 0.03, "from_its_centre_to_the_untouched_film's_nearest_atom_Å": 3.18, "film's_largest_move_Å": "H 0.02", "film's_strain_energy_eV": 0.0, "film's_bonds_changed": "none", "film's_atoms_within_4_Å_of_that_centre": "H 0.19 -2.52 -1.96; H -2.54 2.35 -0.08; O 2.82 1.98 0.99; O 0.96 -3.05 1.99; O -1.04 3.11 -1.90; O -3.30 0.26 -1.94; O 3.27 1.20 -1.76; O -1.36 -3.68 0.64"}}}, "run_times": ["r²SCAN+rVV10 relaxation and vibrations of the free gas, in VASP (1 atoms): 48 s on 16 vCPUs (AMD EPYC).", "single points in r²SCAN+rVV10, then rev-vdW-DF2, then r²SCAN, then PBE0-D3(BJ), in VASP, 16 runs (1 to 123 atoms): 169 to 2,232 s each on 16 vCPUs (AMD EPYC, Intel Xeon).", "r²SCAN+rVV10 relaxation of the film alone, in VASP, 9 runs (122 atoms): 182 to 713 s each on 16 vCPUs (AMD EPYC, Intel Xeon).", "the search for sites and paths with the learned potential PET-MAD-S 1.6, 5 runs (123 atoms): 843 to 1,642 s each on 16 vCPUs (AMD EPYC, Intel Xeon).", "r²SCAN+rVV10 relaxation of the gas at a site, in VASP, 15 runs (123 atoms): 139 to 617 s each on 16 vCPUs (AMD EPYC, Intel Xeon).", "r²SCAN+rVV10 search for the saddle at a top, in VASP, 8 runs (123 atoms): 361 to 741 s each on 16 vCPUs (AMD EPYC, Intel Xeon).", "r²SCAN+rVV10 relaxations from both sides of the highest top, in VASP, 5 runs (123 atoms): 1,096 to 2,008 s each on 16 vCPUs (AMD EPYC, Intel Xeon).", "single points in r²SCAN+rVV10, in VASP, 10 runs (122 atoms): 239 to 713 s each on 16 vCPUs (AMD EPYC, Intel Xeon).", "r²SCAN+rVV10 vibrations of the gas in the held film, in VASP, 10 runs (123 atoms): 357 to 642 s each on 16 vCPUs (AMD EPYC, Intel Xeon)."]}